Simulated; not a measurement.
{"formula": "SnNb2O6", "space_group": "C2/c", "property": "the gap and the moments in a hybrid functional", "method": {"name": "a hybrid functional, starting from the crystal as relaxed in r²SCAN", "program": "dft", "settings": {"hybrid": "PBE0"}, "run_in": "PBE0", "as_run": ["The DFT code calculated the crystal as relaxed in r²SCAN, with no atom moved, in PBE0, which has 25% exact exchange at every range, with the rest of exchange and correlation from PBE."], "in_general": "Bands and any moments are made self-consistent in the hybrid from the ground state's magnetic order, with atoms held and without spin–orbit coupling. The less a crystal screens, the more exact exchange it needs. In our tests against 125 nonmagnetic solids' measured gaps, HSE06 was mostly nearer where PBE0 gave under 5 eV, which averaged 0.5 too wide. PBE0 was nearer above. Beyond 6.5 eV both fell short. The DFT code gives the levels and the moments, and our own scripts find the band edges among them."}, "notes": ["The DFT code calculated the crystal as relaxed in r²SCAN, with no atom moved, in PBE0, which has 25% exact exchange at every range, with the rest of exchange and correlation from PBE."], "values": {"band_gap_by_PBE0_in_eV": 3.21}, "structure": {"cell": {"a": 17.168, "b": 4.892, "c": 5.586, "beta": 91.4}, "sites": [["Sn", "4e", 0, 0.2273, 0.25], ["Nb", "8f", 0.1699, 0.2407, 0.6749], ["O", "8f", 0.0729, 0.0804, 0.5931], ["O", "8f", 0.1435, 0.4605, 0.9267], ["O", "8f", 0.2192, 0.0607, 0.3508]], "relaxed_in": "r²SCAN", "starting_structure": "a measured one from the Crystallography Open Database"}, "notes_on_the_results": {"notes": ["Band gap (PBE0): 3.21 eV, indirect, from the zone-boundary point k = (1, 0, 0) to a point near k = (0.98, 0.27, −0.14). The least direct gap is 3.34 eV, at a point near k = (0.99, 0.21, 0.05). r²SCAN's own gap is 1.93 eV, and its least direct gap is 2.04 eV. Here k is in the reciprocal axes of the conventional cell."]}, "run_times": {"this_calculation": ["PBE0 single point with band energies (18 atoms, 36 k-points, bands at 6 k-points): 32 s on 16 vCPUs (Intel Xeon)."]}}